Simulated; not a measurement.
{"step": "CoO(CH2CHCH2)* → CoO* + CH2CHCH2*", "face": "Co(0001)", "about": "Part of a network of reactions for the thermal atomic layer deposition of Co on itself. The slab was cut from the crystal at rev-vdW-DF2's lattice (a = 2.478, c = 4.003 Å), and is 6.0 Å thick, with its lowest 50% of atoms held. It's a magnet in rev-vdW-DF2, with up to 1.7 μB on an atom, and the learned potentials that proposed its structures take no spin. In rev-vdW-DF2's tests of this slab with Cl, CO and an adatom, a finer k-mesh than the energies' moved an energy of adsorption by up to 0.02 eV (1.2%), a wider cell (where the site was the same) by 0.01 eV (0.7%), and more held layers by 0.02 eV (0.9%), where the percentages are of those energies' mean size. r²SCAN+rVV10 makes the clean slab a stronger magnet than rev-vdW-DF2 does (1.80 μB an atom against 1.67), and can stand apart on it: counted from CH₄ and H₂, it puts a C atom 0.67 eV higher, against at most 0.13 on the pure metals without spin.", "method": "Plane-wave PAW DFT in our DFT code. rev-vdW-DF2 made the structures and vibrations, from starts that learned potentials proposed, and r²SCAN+rVV10, optB88-vdW and RPBE are single points on those structures. optB88-vdW is close kin to rev-vdW-DF2, so their agreement shows little, and RPBE has no dispersion, so it binds large fragments too weakly. A star marks what is adsorbed. Each fragment is alone in its cell on a clean face, where a film that grows is crowded and rough. Energies are electronic, with no zero-point energy unless they say so. The slab is Co64, with its lowest 32 atoms held, in a cell of 0.85 nm² by 22.5 Å, with a dipole correction. Its k-mesh is 2×2 shifted for structures and 3×3 shifted for energies, which are extrapolated from a Gaussian smearing of 0.2 eV. Each energy had a search for lower electronic states. rev-vdW-DF2's also tested for a magnet, and the other methods have spin only where it found one. Wavenumbers are with the slab held still, so by the reduced mass the stretch of a bond to one of its atoms is too low, by up to about half where that atom is much the lighter. Reactants and products are each at their lowest found, and apart, from runs that aren't among those timed here. Atoms count as bonded within 1.22 times the sum of their covalent radii plus 0.1 Å, and hollows of different stacking aren't told apart.", "search": "The learned potential PET-MAD began 32 scans, and refined the lowest, which it also tried at 24 other places. Another learned potential climbed from 32 copies of the lowest tops. DFT tried 3 of the lowest paths, and a lower one may exist. Moves between sites and conformers are taken to be faster than the step. One calculator jumped between all these structures, which is the likely cause of any warning on its trajectory's energy.", "known_errors": ["Against 15 barriers of small molecules on Ru, Rh, Ir and NiAl, derived from measurements (three are those of functionals that match molecular beams, one of them RPBE), the mean absolute error was 0.41 eV (46% of the mean size) in rev-vdW-DF2, 0.50 (55%) in r²SCAN+rVV10, 0.35 (39%) in optB88-vdW and 0.16 (18%) in RPBE. On average rev-vdW-DF2 put the 7 from the gas 0.56 eV (77%) too low, the 5 splittings on the surface 0.29 eV (31%) too low and the 3 recombinations 0.28 eV (22%) too high. In rev-vdW-DF2, 29 differences between them of over 0.2 eV (0.87 on average) were 58% off, and 86% had the right sign. So rev-vdW-DF2 missed our pass mark (0.2 eV and 25%, with differences under 50% off and 85% right in sign). RPBE met it. Trends between faces are barely tested. No measured case had a halogen, a precursor or a large ligand, or was on Mo or a silicide.", "In all 26 whole reactions that were checked against tabulated enthalpies (of metal halides, carbonyls and RuO₄), all four methods put the way from the gaseous precursor to the film too far uphill, by a mean 1.6 to 1.9 eV a molecule (47% to 57% of the mean size). Their spread doesn't show this error, and how it's shared among the steps is unknown.", "A random 162 steps were searched again on PET-MAD alone, about three times as hard and from another seed. In rev-vdW-DF2 its top was over 0.1 eV lower (about 14% of a typical barrier) in 24, and that much higher in 11. Only 10 of the lower ones were converged saddles that lead to the products, and those were at most 0.5 eV lower.", "As a test of the program alone, VASP made r²SCAN+rVV10 single points on the same structures for 1099 steps of smaller fragments without spin. Its barriers differed from our DFT code's by a mean 0.004 eV (0.6% of their mean size), and by at most 0.03."], "outcome": "The top is a saddle that was converged on DFT's forces, with a negative curvature along its mode. DFT relaxations from its two sides gave the structures before and after it. Those could stop at 0.05 eV/Å, so either may be a shelf and no true minimum.", "top_above_the_reactants_eV": {"rev-vdW-DF2": 0.76, "r²SCAN+rVV10": 0.93, "optB88-vdW": 0.79, "RPBE": 0.97, "range": "0.21 eV, 24% of their mean size (0.17 eV without RPBE)"}, "reaction_energy_eV": {"rev-vdW-DF2": 0.27, "r²SCAN+rVV10": -0.01, "optB88-vdW": 0.33, "RPBE": 0.41, "range": "0.42 eV, 165% of their mean size (0.34 eV without RPBE)", "signs": "too near zero to tell"}, "rates": {"about": "By transition-state theory, at kT/h over the highest in free energy of the top and the two sides, with no tunnelling, diffusion or count of equivalent paths. Where two fragments meet, a constant is per site, and is to be multiplied by both coverages. The adsorbate's atoms vibrate harmonically on a rigid slab, with imaginary modes and those under 50 cm⁻¹ raised to that, which understates the entropy of what is loosely bound.", "°C": [200, 300, 400], "forward": {"rev-vdW-DF2_zero_point_change_to_the_top_eV": -0.08, "rev-vdW-DF2_prefactor_over_the_top_at_300_°C_per_s": "6.0e+12", "log10_rate_constant_per_s": {"rev-vdW-DF2": [5.5, 6.8, 7.7], "r²SCAN+rVV10": [3.6, 5.3, 6.4], "optB88-vdW": [5.2, 6.5, 7.5], "RPBE": [3.3, 5.0, 6.2], "range": [2.2, 1.8, 1.5], "range_without_RPBE": [1.9, 1.5, 1.3]}}, "backward": {"rev-vdW-DF2_zero_point_change_to_the_top_eV": -0.04, "rev-vdW-DF2_prefactor_over_the_top_at_300_°C_per_s": "6.0e+12", "log10_rate_constant_per_s": {"rev-vdW-DF2": [8.0, 8.9, 9.5], "r²SCAN+rVV10": [3.2, 4.9, 6.1], "optB88-vdW": [8.3, 9.2, 9.7], "RPBE": [7.3, 8.3, 9.0], "range": [5.1, 4.3, 3.6], "range_without_RPBE": [5.1, 4.3, 3.6]}}}, "in_rev-vdW-DF2": {"apart": {"CoO(CH2CHCH2)*": "Co to 3 Co; C to 3 Co; O to 3 Co", "CoO*": "Co to 3 Co; O to 3 Co", "CH2CHCH2*": "C to 3 Co (×2); C to 1 Co"}, "along_the_path": {"before": {"eV_against_the_top_on_the_structures_mesh": -0.43, "parting_Co1–C7_Å": 2.0, "bonded": "Co to 3 Co; C to 2 Co (×2); C to 1 Co; O to 3 Co"}, "top": {"eV_against_the_top_on_the_structures_mesh": 0.0, "parting_Co1–C7_Å": 2.92, "bonded": "Co to 3 Co; C to 3 Co; C to 1 Co (×2); O to 3 Co"}, "after": {"eV_against_the_top_on_the_structures_mesh": -0.24, "parting_Co1–C7_Å": 3.67, "bonded": "Co to 4 Co; C to 3 Co (×2); C to 1 Co; O to 3 Co"}}, "at_the_top": {"bonds_to_the_slab_Å": {"Co1–Co(s)": [2.23, 2.25, 2.49], "C2–Co(s)": [2.13, 2.2, 2.31], "C5–Co(s)": [2.0], "C7–Co(s)": [2.05], "O10–Co(s)": [1.93, 1.97, 2.04]}, "own_bonds_Å": {"C2–C5": 1.45, "C5–C7": 1.47, "Co1–O10": 1.9}, "bader_charge_e": -1.17, "bader_charges_e": {"Co1": 0.4, "C2": -0.29, "C5": -0.11, "C7": -0.23, "O10": -1.01}, "work_function_eV": {"clean": 5.21, "with_it": 4.22}, "d_band_centre_of_the_bonded_atoms_when_clean_eV": -1.39, "moment_of_the_cell_μB": {"clean": 106.89, "with_it": 107.48}, "largest_move_of_a_slab_atom_Å": 0.15, "wavenumbers_cm-1": "158i 90 118 137 185 216 278 308 319 361 366 414 429 528 710 773 909 925 966 1016 1103 1126 1296 1320 1346 2474 2595 2895 2917 3021", "structure_Å": "Co1 0.00 0.00 1.73; C2 2.35 3.31 1.72; H3 3.20 3.87 2.17; H4 2.49 2.20 1.90; C5 1.03 3.80 2.03; H6 0.93 4.75 2.58; C7 -0.14 2.91 1.94; H8 -1.07 3.38 2.30; H9 -0.03 1.96 2.55; O10 1.12 -1.49 1.36; Co(s) -1.36 -0.21 -0.03; Co(s) 1.33 -0.17 -0.08; Co(s) -0.06 1.92 0.15; Co(s) 2.51 1.93 0.01; Co(s) 1.24 4.07 0.06; Co(s) 3.71 4.10 0.02; Co(s) -0.06 -2.35 0.10; Co(s) 2.48 -2.36 0.11"}}, "run_times": ["a search for a fragment's poses with the learned potential PET-MAD (74 atoms): 637 s on 16 vCPUs (Intel Xeon).", "a search for a step's saddles with the learned potential PET-MAD (74 atoms): 1,370 s on 16 vCPUs (AMD EPYC).", "rev-vdW-DF2 search for a saddle and its ends in our DFT code, with the learned potential PET-MAD choosing the steps, 2 runs (74 atoms): 947 to 1,490 s each on 16 vCPUs (AMD EPYC, Intel Xeon).", "rev-vdW-DF2 relaxation of a slab in our DFT code (64 atoms): 82 s on 16 vCPUs (Intel Xeon).", "rev-vdW-DF2 single point on a slab in our DFT code, with a search for lower electronic states, 3 runs (64 to 74 atoms): 138 to 294 s each on 16 vCPUs (Intel Xeon).", "r²SCAN+rVV10 single point on a slab in our DFT code, with a search for lower electronic states, 2 runs (64 to 74 atoms): 241 to 498 s each on 16 vCPUs (AMD EPYC).", "optB88-vdW single point on a slab in our DFT code, with a search for lower electronic states, 2 runs (64 to 74 atoms): 204 to 277 s each on 16 vCPUs (AMD EPYC, Intel Xeon).", "RPBE single point on a slab in our DFT code, with a search for lower electronic states, 2 runs (64 to 74 atoms): 124 to 260 s each on 16 vCPUs (AMD EPYC, Intel Xeon).", "searches for saddles and their ends with a learned potential, and not DFT (74 atoms): 17 s on one shared H100.", "rev-vdW-DF2 force constants of an adsorbate by finite differences in our DFT code, 2 runs (74 atoms): 745 to 1,868 s each on 16 vCPUs (AMD EPYC, Intel Xeon)."]}